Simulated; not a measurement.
{"formula": "Nb2Ru2In", "space_group": "Cmcm", "property": "optical response and colour of a metal", "method": {"name": "r²SCAN", "program": "dft", "known_error": "In our tests on 21 metals, its reflectance near 633 nm missed the measured one by 4 percentage points in the median, but by 19 to 28 in copper, TiN and AuAl₂, and in an earlier test by 38 in VN."}, "notes": ["The spectrum is that of independent particles, without local fields or spin–orbit coupling. The free electrons' damping isn't calculated, but taken as 0.1 eV. The transitions between bands are smeared by 0.1 eV, and their lifetimes, which would smooth peaks and dips, are left out.", "A reflectance is a flat surface's at normal incidence, and the colour is that of its mirror reflection in daylight. They and ε are means over polarisations. The film is free-standing and has that mean ε, and the sunlight is AM1.5G. The sphere is far smaller than the wavelength, and a value for a range is a mean over photon energy.", "The lowest plasmon is taken as the first energy at which ε₁ rises through zero with an ε₂ under 2, or under 5 if that zero is sharp. The strongest peak of energy loss can lie far higher. Over 8 eV ε₁ often grazes zero, so the plasmon can be many eV wide, and another zero could have counted. Its energy hasn't been tested against measurement."], "structure": {"cell": {"a": 3.214, "b": 22.776, "c": 4.489}, "sites": [["Nb", "4c", 0, 0.0522, 0.25], ["Nb", "4c", 0, 0.2454, 0.25], ["Ru", "4c", 0, 0.457, 0.25], ["Ru", "4c", 0, 0.6448, 0.25], ["In", "4c", 0, 0.8533, 0.25]], "relaxed_in": "r²SCAN", "starting_structure": "a calculated one from the Alexandria database"}, "values": {"unscreened_plasma_energy_of_free_electrons_eV": 2.76, "least_unscreened_plasma_energy_over_polarisations_eV": 1.54, "polarisation_of_plasmon_and_onset": "along a", "lowest_plasmon_eV": 15.38, "interband_onset_eV": null, "reflectance_percent": {"450 nm": 59, "550 nm": 59, "633 nm": 58, "650 nm": 57}, "permittivity_at_633_nm": {"ε1": 16, "ε2": 34}, "interband_ε2": {"0.5 eV": 28, "0.75 eV": 33, "1 eV": 44, "1.25 eV": 38, "1.5 eV": 31, "2 eV": 34, "3 eV": 25, "5 eV": 12}, "colour_CIELAB": {"L*": 81, "a*": -1, "b*": 0, "C*": 1}, "sunlight_absorbed_by_an_opaque_piece_percent": 41, "daylight_through_a_10_nm_film_percent": 12, "width_of_hyperbolic_range_eV": 0.0, "absorption_of_a_small_sphere_in_water_um2_per_um3": {"400 to 700 nm": 7.9, "700 to 1350 nm": 2.9}, "mean_interband_ε2_from_800_to_2500_nm": 36}, "ground_state": {"method": "r²SCAN", "program": "dft", "energy_above_hull_meV_per_atom": 57, "magnetic_order": "none"}, "notes_on_the_results": {"notes": ["The free electrons' plasma energy is 2.76 eV (3.2 along a, 1.5 along b and 3.2 along c). The plasmon is given for light polarised along a, where the crystal conducts best. That polarisation's ε₁ first rises through zero at 0.47 eV, but with an ε₂ of 48 that is too damped to count as a plasmon. The lowest zero that is sharp, or has little loss, is the plasmon at 15.38 eV.", "Up to 8 eV, the mean ε₂ of the transitions between bands has local peaks of 44 at 1.0 eV and 34 at 2.2 eV. For light polarised along a, the ε₂ of the transitions between bands is already over 1 at 0.3 eV, the lowest energy that is looked at, so no onset is given. A clear window, in which it stays under 1 just above the plasmon, is looked for only where the plasmon lies under 5 eV.", "The absorption of a small sphere of it in water has no strong, clear peak between 0.5 and 5 eV, but rises to 43 μm² per μm³ by 5 eV. The sphere's plasmon needs ε₁ near −3.5 and a small ε₂.", "From 2.68 eV to 3.66 eV, ε₁ is negative for one polarisation and positive for another, and that is the widest of several such stretches. But to count as hyperbolic it has to be larger in size than ε₂ in both, and no such range is 0.05 eV wide. Within that stretch it comes nearest at 3.24 eV, where ε is 0.76 + 23i along a, 2.2 + 23i along b and −5.4 + 24i along c."]}, "run_times": {"this_property": ["r²SCAN single point with independent-particle optics (10 atoms, 450 k-points, 90 empty bands): 76 min on 4 vCPUs (AMD EPYC)."]}}